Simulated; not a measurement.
{"formula": "ScPd2In2", "space_group": "R-3m", "property": "electric field gradients and quadrupole couplings", "method": {"name": "r²SCAN", "program": "our DFT code", "known_error": "In our tests on 74 crystals, 83 quadrupole couplings of various elements lay typically 10% from the measured ones, and within 25% four times in five, though small ones can be far off."}, "notes": ["The gradients are for atoms at rest. Vzz is the tensor's principal value of largest size. A coupling is the size of eQVzz/h, for the isotope's tabulated quadrupole moment Q (Stone, IAEA, INDC(NDS)-0833, 2021).", "Spin–orbit coupling is left out, which can move the gradients at and beside In. In our tests it moved some heavy elements' by next to nothing, and Bi's in Bi₂Se₃ by over half.", "The gradient at Pd is what is left of large parts that cancel. In our repeats of gradients over 0.3 × 10²¹ V/m² that passed our other checks, our DFT code's and VASP's sizes differed by over a quarter at 3 of 36 sites of Pd and 12 of 55 of Pt."], "caution": "Some of these results are doubtful; see the notes after them.", "values": {"sites": {"Sc": {"Vzz_1e21_V_per_m2": 2.76, "asymmetry": 0.0, "isotope": "45Sc", "quadrupole_coupling_size_MHz": 14.7, "highest_NQR_line_MHz": 3.14}, "Pd": {"Vzz_1e21_V_per_m2": -2.33, "asymmetry": 0.0, "isotope": "105Pd", "quadrupole_coupling_size_MHz": 37.2, "highest_NQR_line_MHz": 11.1}, "In": {"Vzz_1e21_V_per_m2": -1.63, "asymmetry": 0.0, "Vzz_axis": "along c (towards a neighbouring Pd)", "isotope": "115In", "quadrupole_coupling_size_MHz": 30.5, "highest_NQR_line_MHz": 5.08}}}, "structure": {"cell": {"a": 4.698, "c": 14.608}, "sites": [["Sc", "3a", 0, 0, 0], ["Pd", "6c", 0, 0, 0.4067], ["In", "6c", 0, 0, 0.218]], "relaxed_in": "r²SCAN", "starting_structure": "a calculated one from the Alexandria database"}, "ground_state": {"method": "r²SCAN", "program": "our DFT code", "energy_above_hull_meV_per_atom": 94, "magnetic_order": "none"}, "notes_on_the_results": {"notes": ["By Löwdin's projections, In's p orbital along the axis of Vzz holds 0.83 electrons, and the two across it 0.77 each on average. These counts move charge from anions to cations, so they compare only between sites with like neighbours, and to about 0.03 electron. In our tests an imbalance of under 0.2 electron followed the gradient poorly.", "At Sc and Pd, a coarser mesh of k-points may change the gradient by up to a quarter, or by 0.04 × 10²¹ V/m² where it is small.", "The remaining notes are on the crystal's structure and ground state.", "Another structure of this formula, one from Alexandria in space group P-3m1, lies 87 meV per atom below the crystal."]}, "run_times": {"this_property": ["Our DFT code, r²SCAN single point with electric field gradients (5 atoms, 5,324 k-points): 20 s on 16 vCPUs (Intel Xeon).", "Our DFT code, r²SCAN single point with electric field gradients (5 atoms, 2,646 k-points): 37 s on 4 vCPUs (Intel Xeon).", "Our DFT code, r²SCAN single point (5 atoms, 11×11×11 k-mesh): 31 s on 4 vCPUs (Intel Xeon).", "Together these used 9.9 vCPU-minutes."]}}